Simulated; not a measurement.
{"material": "monolayer SnS on Bi(01-12)", "family": "contacts to monolayer semiconductors", "design": {"channel": "SnS", "contact": "Bi", "face": "(01-12)"}, "system": "monolayer SnS on Bi(01-12)", "channel": "SnS", "contact": "Bi", "contact_structure": "arsenic type", "contact_face": "(01-12)", "method": "One unstrained sheet on a slab of the contact, relaxed in r²SCAN+rVV10 by our DFT code, with 0.1 eV of Gaussian smearing, from a structure that the learned potential PET-MAD had chosen and relaxed. The free sheet's HSE06 band edges, with spin–orbit shifts from r²SCAN in VASP, are placed by the electrostatic potential at the sheet's innermost atoms. The values are the cells' weighted mean.", "check_against_measurements": {"summary": "Against published spectra of 18 monolayers on clean conductors (such as those of Bruix et al.), hole barriers were 0.20 eV off (root mean square, and 0.64 at worst), and the change from one channel to another 0.13 eV off, while three monolayer transistors' electron barriers (Xing et al. and Liu et al.) were 0.16 to 0.63 eV under the calculated ones. The change from one contact to another is much less sure: in those spectra it was 0.23 eV off, no better than predicting no change (0.20), and in devices, mostly of thicker flakes that were calculated as one sheet, it was 0.34 eV off against 0.42, a gain that rests on one laboratory's series, with only 5 of 14 large calculated changes measured at half their size or more. One more measured contact gave no result, as its relaxation didn't settle. A later comparison, with one spectrum each of MoSSe, WSSe, PtTe₂, phosphorene, arsenene and PbI₂ (such as that of Sakano et al.), was worse: their hole barriers were 0.38 eV off (0.73 for phosphorene), and a change of channel 0.41 eV, against 0.73 for predicting none. Beyond those, only the dichalcogenides of Mo and W, PtSe₂, InSe and GaSe were compared. The other properties, the metallic compounds and most of the other contacts weren't.", "properties": {"electron barrier": {"bar": "missed, with an error of 0.23 eV in a change of contact in spectra, against 0.20 for predicting no change, though it met the bar in devices and, over all the spectra, for a change of channel", "least_change_taken_as_resolved": "0.45 eV"}, "hole barrier": {"bar": "missed, with an error of 0.23 eV in a change of contact in spectra, against 0.20 for predicting no change, though it met the bar in devices and, over all the spectra, for a change of channel", "least_change_taken_as_resolved": "0.45 eV"}}, "failed": {"a barrier's change between two contacts, against spectra": "an error in a change of 0.23 eV, against a bar of 0.40 and 0.20 for predicting no change, though it beat that against devices"}}, "limits": "This is an ideal, clean and static contact to an undoped sheet, unlike a metal that is evaporated straight onto one. The free sheet's edges are moved rigidly, which leaves out the contact's screening of the gap and the mixing of their states. Barriers read from transistors can be far lower. Only pure Fe, Co and Ni have spin, and no charge density wave is looked for, though a contact's free top layer can relax into one. The sheet can shift one thin slab's work function by up to about 0.3 eV.", "definitions": "The electron barrier is the sheet's conduction edge less the Fermi level, and the hole barrier the Fermi level less its valence edge. The spacing is between the two facing planes of atoms. The work of separation parts the two without letting either relax.", "free_sheet": {"structure": "puckered", "lattice_A": [3.959, 4.351], "ionisation_energy_eV": 5.134, "electron_affinity_eV": 2.996}, "values": {"electron_barrier_eV": 0.986, "hole_barrier_eV": 1.152, "work_function_of_slab_underside_eV": 4.062, "vacuum_level_change_on_adding_sheet_eV": -0.003, "rigid_work_of_separation_J_per_m2": 0.413, "spacing_between_outer_planes_A": 3.211}, "cells": [{"contact_thickness": "6 planes", "contact_strains": [0.0359, -0.0394], "area_A2": 86.13, "weight": 0.5, "values": {"electron_barrier_eV": 1.079, "hole_barrier_eV": 1.058, "work_function_of_slab_underside_eV": 4.25, "vacuum_level_change_on_adding_sheet_eV": -0.092, "rigid_work_of_separation_J_per_m2": 0.418, "spacing_between_outer_planes_A": 3.28}, "largest_force_eV_per_A": 0.038, "structure_from_learned_potential": {"cell_A": [[-7.919, 4.351, 0.0], [-3.959, -8.701, 0.0], [0.0, 0.0, 26.78]], "symbols": ["Sn", "Sn", "S", "S", "Sn", "Sn", "S", "S", "Sn", "Sn", "S", "S", "Sn", "Sn", "S", "S", "Sn", "Sn", "S", "S", "Bi", "Bi", "Bi", "Bi", "Bi", "Bi", "Bi", "Bi", "Bi", "Bi", "Bi", "Bi", "Bi", "Bi", "Bi", "Bi", "Bi", "Bi", "Bi", "Bi", "Bi", "Bi", "Bi", "Bi"], "positions_A": [[-19.306, -8.715, 16.818], [-17.32, -6.509, 19.749], [-19.3, -8.271, 19.377], [-17.324, -6.11, 17.183], [-19.306, -4.343, 16.882], [-17.317, -2.159, 19.751], [-19.306, -3.916, 19.44], [-17.349, -1.771, 17.182], [-15.339, -8.716, 16.85], [-13.374, -6.503, 19.78], [-15.337, -8.274, 19.417], [-13.346, -6.14, 17.211], [-15.32, -4.381, 16.784], [-13.382, -2.155, 19.753], [-15.344, -3.921, 19.35], [-13.348, -1.789, 17.18], [-11.394, -4.358, 16.908], [-9.399, -2.152, 19.749], [-11.386, -3.915, 19.458], [-9.411, -1.785, 17.172], [-6.116, -2.31, 13.635], [-4.173, 2.053, 13.636], [-2.229, -4.433, 13.66], [-0.187, -0.085, 13.682], [-3.156, -1.605, 13.423], [-5.164, -5.989, 13.413], [-7.134, 0.501, 13.497], [-9.073, -3.822, 13.411], [-7.036, 0.851, 10.244], [-9.016, -3.5, 10.244], [-3.077, -1.324, 10.244], [-5.057, -5.675, 10.244], [-4.204, 1.639, 10.417], [-6.183, -2.712, 10.417], [-0.244, -0.537, 10.417], [-2.224, -4.887, 10.417], [-0.215, -0.474, 7.278], [-2.195, -4.824, 7.278], [-4.175, 1.702, 7.278], [-6.154, -2.649, 7.278], [-9.26, -4.036, 7.0], [-7.281, 0.314, 7.0], [-5.301, -6.212, 7.0], [-3.322, -1.861, 7.0]]}, "structure_after_dft": {"cell_A": [[-7.919, 4.351, 0.0], [-3.959, -8.701, 0.0], [0.0, 0.0, 26.78]], "symbols": ["Sn", "Sn", "S", "S", "Sn", "Sn", "S", "S", "Sn", "Sn", "S", "S", "Sn", "Sn", "S", "S", "Sn", "Sn", "S", "S", "Bi", "Bi", "Bi", "Bi", "Bi", "Bi", "Bi", "Bi", "Bi", "Bi", "Bi", "Bi", "Bi", "Bi", "Bi", "Bi", "Bi", "Bi", "Bi", "Bi", "Bi", "Bi", "Bi", "Bi"], "positions_A": [[-19.298, -8.711, 16.78], [-17.325, -6.527, 19.739], [-19.305, -8.272, 19.334], [-17.328, -6.108, 17.183], [-19.31, -4.334, 16.873], [-17.302, -2.175, 19.722], [-19.303, -3.923, 19.421], [-17.333, -1.765, 17.165], [-15.365, -8.705, 16.817], [-13.389, -6.528, 19.738], [-15.353, -8.291, 19.381], [-13.366, -6.155, 17.173], [-15.34, -4.384, 16.737], [-13.385, -2.194, 19.73], [-15.347, -3.943, 19.297], [-13.366, -1.795, 17.168], [-11.406, -4.359, 16.872], [-9.399, -2.167, 19.713], [-11.388, -3.927, 19.433], [-9.414, -1.762, 17.143], [-6.128, -2.381, 13.536], [-4.219, 1.975, 13.54], [-2.227, -4.545, 13.53], [-0.2, -0.177, 13.538], [-3.182, -1.709, 13.485], [-5.226, -6.081, 13.517], [-7.183, 0.432, 13.518], [-9.115, -3.88, 13.481], [-7.036, 0.851, 10.344], [-9.016, -3.5, 10.344], [-3.077, -1.324, 10.344], [-5.057, -5.675, 10.344], [-4.204, 1.639, 10.363], [-6.183, -2.712, 10.363], [-0.244, -0.537, 10.363], [-2.224, -4.887, 10.363], [-0.215, -0.474, 7.222], [-2.195, -4.824, 7.222], [-4.175, 1.702, 7.222], [-6.154, -2.649, 7.222], [-9.26, -4.036, 7.198], [-7.281, 0.314, 7.198], [-5.301, -6.212, 7.198], [-3.322, -1.861, 7.198]]}}, {"contact_thickness": "8 planes", "contact_strains": [0.0359, -0.0394], "area_A2": 86.13, "weight": 0.5, "values": {"electron_barrier_eV": 0.893, "hole_barrier_eV": 1.245, "work_function_of_slab_underside_eV": 3.873, "vacuum_level_change_on_adding_sheet_eV": 0.086, "rigid_work_of_separation_J_per_m2": 0.408, "spacing_between_outer_planes_A": 3.141}, "largest_force_eV_per_A": 0.033, "structure_from_learned_potential": {"cell_A": [[-7.919, 4.351, 0.0], [-3.959, -8.701, 0.0], [0.0, 0.0, 29.854]], "symbols": ["Sn", "Sn", "S", "S", "Sn", "Sn", "S", "S", "Sn", "Sn", "S", "S", "Sn", "Sn", "S", "S", "Sn", "Sn", "S", "S", "Bi", "Bi", "Bi", "Bi", "Bi", "Bi", "Bi", "Bi", "Bi", "Bi", "Bi", "Bi", "Bi", "Bi", "Bi", "Bi", "Bi", "Bi", "Bi", "Bi", "Bi", "Bi", "Bi", "Bi", "Bi", "Bi", "Bi", "Bi", "Bi", "Bi", "Bi", "Bi"], "positions_A": [[-9.54, -4.413, 20.002], [-7.543, -2.219, 22.842], [-9.533, -3.983, 22.536], [-7.566, -1.84, 20.271], [-9.533, -0.064, 20.011], [-7.557, 2.127, 22.854], [-9.539, 0.357, 22.559], [-7.562, 2.506, 20.285], [-5.565, -4.423, 19.913], [-3.612, -2.224, 22.848], [-5.577, -3.996, 22.469], [-3.59, -1.851, 20.274], [-5.576, -0.072, 19.939], [-3.593, 2.125, 22.84], [-5.575, 0.358, 22.482], [-3.603, 2.523, 20.272], [-1.615, -0.077, 19.945], [0.349, 2.132, 22.854], [-1.617, 0.354, 22.497], [0.375, 2.511, 20.284], [-6.119, -2.357, 16.672], [-4.115, 1.983, 16.665], [-2.146, -4.534, 16.691], [-0.182, -0.182, 16.673], [-3.16, -1.667, 16.599], [-5.118, -6.015, 16.594], [-7.09, 0.523, 16.602], [-9.084, -3.84, 16.636], [-7.036, 0.851, 13.564], [-9.016, -3.5, 13.564], [-3.077, -1.324, 13.564], [-5.057, -5.675, 13.564], [-4.204, 1.639, 13.62], [-6.183, -2.712, 13.62], [-0.244, -0.537, 13.62], [-2.224, -4.887, 13.62], [-0.215, -0.474, 10.146], [-2.195, -4.824, 10.146], [-4.175, 1.702, 10.146], [-6.154, -2.649, 10.146], [-9.26, -4.036, 10.035], [-7.281, 0.314, 10.035], [-5.301, -6.212, 10.035], [-3.322, -1.861, 10.035], [-5.272, -6.148, 7.0], [-3.293, -1.798, 7.0], [-9.232, -3.973, 7.0], [-7.252, 0.377, 7.0], [-2.439, -5.361, 7.106], [-0.46, -1.01, 7.106], [-6.399, -3.186, 7.106], [-4.419, 1.165, 7.106]]}, "structure_after_dft": {"cell_A": [[-7.919, 4.351, 0.0], [-3.959, -8.701, 0.0], [0.0, 0.0, 29.854]], "symbols": ["Sn", "Sn", "S", "S", "Sn", "Sn", "S", "S", "Sn", "Sn", "S", "S", "Sn", "Sn", "S", "S", "Sn", "Sn", "S", "S", "Bi", "Bi", "Bi", "Bi", "Bi", "Bi", "Bi", "Bi", "Bi", "Bi", "Bi", "Bi", "Bi", "Bi", "Bi", "Bi", "Bi", "Bi", "Bi", "Bi", "Bi", "Bi", "Bi", "Bi", "Bi", "Bi", "Bi", "Bi", "Bi", "Bi", "Bi", "Bi"], "positions_A": [[-9.541, -4.41, 19.953], [-7.538, -2.251, 22.896], [-9.535, -3.974, 22.499], [-7.557, -1.83, 20.347], [-9.516, -0.026, 20.087], [-7.542, 2.142, 22.889], [-9.535, 0.38, 22.648], [-7.58, 2.557, 20.322], [-5.569, -4.438, 19.923], [-3.618, -2.233, 22.895], [-5.572, -4.0, 22.474], [-3.598, -1.854, 20.322], [-5.571, -0.095, 19.92], [-3.611, 2.108, 22.918], [-5.586, 0.375, 22.468], [-3.602, 2.541, 20.37], [-1.653, -0.041, 19.974], [0.351, 2.115, 22.887], [-1.63, 0.362, 22.537], [0.383, 2.527, 20.33], [-6.15, -2.337, 16.839], [-4.139, 1.973, 16.842], [-2.177, -4.52, 16.816], [-0.184, -0.187, 16.823], [-3.192, -1.68, 16.4], [-5.15, -6.052, 16.394], [-7.135, 0.506, 16.388], [-9.099, -3.881, 16.403], [-7.036, 0.851, 13.355], [-9.016, -3.5, 13.355], [-3.077, -1.324, 13.355], [-5.057, -5.675, 13.355], [-4.204, 1.639, 13.763], [-6.183, -2.712, 13.763], [-0.244, -0.537, 13.763], [-2.224, -4.887, 13.763], [-0.215, -0.474, 10.306], [-2.195, -4.824, 10.306], [-4.175, 1.702, 10.306], [-6.154, -2.649, 10.306], [-9.26, -4.036, 9.871], [-7.281, 0.314, 9.871], [-5.301, -6.212, 9.871], [-3.322, -1.861, 9.871], [-5.272, -6.148, 6.829], [-3.293, -1.798, 6.829], [-9.232, -3.973, 6.829], [-7.252, 0.377, 6.829], [-2.439, -5.361, 7.267], [-0.46, -1.01, 7.267], [-6.399, -3.186, 7.267], [-4.419, 1.165, 7.267]]}}], "run_times": ["starting structure from the learned potential PET-MAD, 2 runs (44 to 52 atoms): 26 to 29 s each on 16 vCPUs (AMD EPYC).", "r²SCAN+rVV10 relaxation in our DFT code, 2 runs (44 to 52 atoms): 224 to 445 s each on 16 vCPUs (AMD EPYC, Intel Xeon).", "r²SCAN+rVV10 single point in our DFT code, 2 runs (44 to 52 atoms): 76 to 103 s each on 16 vCPUs (AMD EPYC).", "r²SCAN+rVV10 single points on the whole and its two parts in our DFT code (44 atoms): 98 s on 16 vCPUs (AMD EPYC).", "r²SCAN+rVV10 single points on the whole and its two parts in our DFT code (52 atoms): 119 s on 16 vCPUs (AMD EPYC)."]}